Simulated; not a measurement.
{"film": "silicon-rich hydrogenated amorphous silicon nitride (SiN:H) with 13% H", "gas": "H₂", "method": "Plane-wave PAW DFT in VASP 6.6.1, at Γ, in fixed periodic cells with one neutral molecule or atom of the gas. The learned potential PET-MAD-S 1.6, with D3, proposed the sites and paths, and chose the optimiser's steps. Any structure here was then relaxed on r²SCAN+rVV10's own forces, with a cutoff of 400 eV and VASP's standard PAW datasets for most non-metals. Those settings also gave the vibrations, and leave multiple bonds such as N₂'s about 1% too long. Energies are single points at those structures, with more accurate datasets and a cutoff of 600 eV, in r²SCAN+rVV10, rev-vdW-DF2, PBE0-D3(BJ) and r²SCAN. The last lacks long-range dispersion, and any of them may prefer another site or path than the first's. Spin is assumed to be absent. Energies have no zero-point or thermal term, unless they say so.", "cells": "The film is modelled by 5 periodic cells, with no surface, which were chosen from 12 for a low energy and a wide gap. Each was built from chosen groups, with no dangling bond, by Wooten, Winer and Weaire's bond switching on our own rough springs, at a chosen 2.6 g/cm³, so its chemistry is assumed, and a deposited film has more defects. The learned potential PET-MAD-S 1.6 then relaxed each, with or without a brief anneal, and kept whichever of 50 or more local disturbances lowered it, and r²SCAN+rVV10 relaxed it to zero stress. This case tried 5 of them, with their atoms relaxed again in VASP.", "check_against_measurements": "This case has no verdict of its own. r²SCAN+rVV10's medians, with zero-point energy, were compared with measurements by marks that were set beforehand. Plain, melt-quenched amorphous SiO₂ passes, against silica glass. For He, Ne, H₂, O₂, Ar and N₂ the barriers to diffusion are off by 0.11 eV (14%) on average, and the permeabilities, at 200 to 1,000 °C, by a factor of 5. With Kr too, the permeabilities' activation energies are off by 0.16 eV (19%). Ar's barriers are too high, and O₂'s and N₂'s too low. SiO₂ of ordinary density that was built by bond switching is too open: its permeabilities are about 30 times too high, and their activation energies just miss their mark of 25%. A looser set of four barriers to diffusion, whose real films may differ from these cells, is off by 44%, and misses its mark of 35%. He's in amorphous ZrSiO₄ is within 1%, and water's is too low by under 10% in SiO₂ and by about a quarter in porous SiCOH, but H₂'s in hydrogenated carbon is six times too high. Against membranes that probably have pores or defects, with no mark, the activation energies of He and H₂ in SiC:H are six to eight times too high, and in the most methylated SiCOH, He's is about 20% too high and CO₂'s a third of the measured one. So a deposited film may pass a gas far more easily than these cells do.", "known_errors": "These are of the barrier to permeation in r²SCAN+rVV10, with percentages of the values' mean size. A case's cells scatter by 0.42 eV (37%) on average, as a standard deviation, so a median of five is itself rough. In cells of 22 films, nearly all of light elements, eight k-points or single points in a second code (our DFT code) each moved it by under 0.01 eV (under 1%) on average. Relaxing at the final settings moved it by 0.02 eV (1%), mostly through one cell that fell by a fifth. In the learned potential, eight copies of the cell with one molecule lowered it by 0.04 eV (3%) on average, and by up to 0.12 eV, in the 20 that converged. A harder search from another seed gave the same value, to 0.03 eV, in 24 of 28 cells, a lower one in two, a higher one in one, and no path in one. ", "film_alone": {"atoms_in_a_cell": {"Si": 52, "N": 56, "H": 16}, "density_g_per_cm3": 2.62, "median_gap_at_Γ_eV": {"r²SCAN+rVV10": 2.65, "rev-vdW-DF2": 2.35, "PBE0-D3(BJ)": 4.08, "r²SCAN": 2.67}}, "definitions": "A cell's path is the lowest that was found on which the gas can go on without end, in any one direction, through the periodic film. A window is a narrow place between two voids, and a top is a maximum of the energy along a path. The barrier to permeation is the highest top's energy minus the free gas's, and is negative where the whole path lies below that. The barrier to diffusion is that top's energy minus the cell's lowest site's, for a gas that has come to equilibrium among the sites. The gas has to stay whole, with no new covalent bond, though it may bind to a metal's ion, and H₂O, NH₃, HF and H₂ to any cation. Nothing here includes pinholes, cracks, grain boundaries, pores wider than a cell or transport after a reaction, any of which can carry far more in a real film. The potential searched the windows, dropping any hop in which the gas reacts, and it alone shows that a path joins up. DFT converged those of its tops that could be the highest, and their rivals, and then relaxed to both sides of the highest. A ring is a loop of the film's bonds at that top. The gas is followed in straight lines from the top to the minima on both sides, and may cross the smallest ring well before or after the top, which counts only if that ring is still whole. A larger ring is also named if one was found around the gas at the top. A top's lowest vibration is taken for the one along the path, and is left out. The gas's vibrations are harmonic, with the film held. One whose force constant is negative or under 0.05 eV/Å² is listed as soft, and is raised to that wherever it's used. The film's strain energy is that of its atoms as they stand, with the gas taken away, minus the relaxed film's. Two of the film's atoms count as bonded up to 0.33 Å beyond their covalent radii's sum, but not a metal to a metal, Si or Ge, nor two cations that only share an edge. A bond is listed as broken or made only if their distance also changes by more than 0.5 Å.", "cells_with_a_value": 5, "doubts": ["Some of these results are doubtful; see the notes after them."], "median_barrier_to_permeation_eV": {"r²SCAN+rVV10": 1.59, "rev-vdW-DF2": 1.56, "PBE0-D3(BJ)": 1.43, "r²SCAN": 1.69}, "methods_with_dispersion_agree_on_that": {"on_the_sign": true, "spread_eV": 0.16, "as_a_percent_of_r²SCAN+rVV10's": 10}, "median_barrier_to_diffusion_eV": {"r²SCAN+rVV10": 1.57, "rev-vdW-DF2": 1.53, "PBE0-D3(BJ)": 1.48, "r²SCAN": 1.56}, "r²SCAN+rVV10's_medians_with_the_gas's_zero-point_energy_eV": {"permeation": 1.74, "diffusion": 1.64}, "rough_permeability": {"about": "By transition-state theory at each cell's highest top alone: (kT/h) × (q_top/q_gas) × exp(−E/kT) × L²/(3V) ÷ RT. E is the barrier to permeation with no zero-point energy, L the path's repeat and V the cell's volume. q_top is the partition function of the gas's vibrations there, less the lowest, and q_gas the free ideal gas's in a unit volume, both from the bottoms of their wells. Every method takes r²SCAN+rVV10's vibrations. For a dilute gas, the flux through a film is this times the difference in pressure, divided by the thickness. It leaves out other paths and tops, tunnelling, the film's own motion and any change in the film on heating. It's therefore uncertain by a power of ten at best, and by many where the barrier is high, the film is cold or the cells differ.", "median_log10_of_mol_per_m_s_Pa": {"25 °C": {"r²SCAN+rVV10": -42.2, "rev-vdW-DF2": -41.7, "PBE0-D3(BJ)": -39.4, "r²SCAN": -43.9}, "200 °C": {"r²SCAN+rVV10": -31.5, "rev-vdW-DF2": -31.2, "PBE0-D3(BJ)": -29.8, "r²SCAN": -32.6}, "400 °C": {"r²SCAN+rVV10": -26.1, "rev-vdW-DF2": -25.9, "PBE0-D3(BJ)": -24.9, "r²SCAN": -26.9}}, "r²SCAN+rVV10's_in_each_cell": {"25 °C": [-59.4, -51.9, -38.8, -42.2, -35.4], "200 °C": [-42.5, -37.8, -29.3, -31.5, -27.3], "400 °C": [-33.9, -30.6, -24.5, -26.1, -23.2]}}, "by_cell": {"cell 1": {"search": "The potential tried 73 windows and relaxed 53 hops among 34 sites, in 38,427 force calls. The path repeats after 11.2 Å. DFT was run at 2 of its 7 tops, and at 3 of rival paths.", "highest_top": {"energy_above_the_free_gas_eV": {"r²SCAN+rVV10": 2.58, "rev-vdW-DF2": 2.54, "PBE0-D3(BJ)": 2.4, "r²SCAN": 2.68}, "r²SCAN+rVV10": {"it_is": "a converged saddle", "zero-point_energy_above_the_free_gas's_eV": 0.19, "gas's_wavenumbers_per_cm": [300, 660, 1000, 1220, 4230], "gas's_bonds_Å": [0.746], "nearest_contacts_Å": "H···H 1.54, H···Si 1.91, H···N 2.08, H···N 2.09, H···H 2.11, H···N 2.20", "gas's_Bader_charge": -0.08, "from_its_centre_to_the_untouched_film's_nearest_atom_Å": 1.3, "film's_largest_move_Å": "H 0.78", "film's_strain_energy_eV": 0.91, "film's_bonds_changed": "none", "gas's_atoms_from_its_centre_Å": "H 0.12 0.31 0.16; H -0.12 -0.31 -0.16", "film's_atoms_within_4_Å_of_that_centre": "H -1.22 -0.76 -1.14; Si -1.22 0.69 -1.36; H 0.02 -1.22 1.74; N 0.90 -0.72 1.80; Si 1.95 -1.07 0.38; N 0.19 1.68 -1.55; N 0.13 2.08 1.26; H 0.47 -1.03 -2.22; N -2.17 1.34 -0.04; Si 0.86 0.92 2.38; H -0.95 -2.41 0.98; Si 0.88 2.64 -0.20; N 2.82 0.33 -0.33; Si 1.06 -2.20 -1.52; Si -1.58 2.38 1.24; N -2.00 0.61 -2.92; N 2.57 1.08 2.42; Si 1.07 1.85 -3.02; Si 3.30 1.42 0.93; H -1.82 -0.38 3.28; N 2.53 2.81 0.25; Si 3.14 1.12 -1.93; Si -3.82 0.92 -0.37"}}, "barrier_to_diffusion_eV": {"r²SCAN+rVV10": 2.73, "rev-vdW-DF2": 2.7, "PBE0-D3(BJ)": 2.59, "r²SCAN": 2.71}, "the_step_across_that_top_in_r²SCAN+rVV10": {"gas's_move_Å": 3.8, "film's_largest_move_Å": 0.6, "smallest_ring_found_that_the_gas_passes_through": "Si₇N₅", "top_above_the_minima_on_its_two_sides,_at_the_relaxations'_settings_eV": [2.36, 0.22]}}, "cell 2": {"search": "The potential tried 73 windows and relaxed 63 hops among 27 sites, in 40,282 force calls. The path repeats after 11.2 Å. DFT was run at 3 of its 5 tops, and at 5 of rival paths.", "highest_top": {"energy_above_the_free_gas_eV": {"r²SCAN+rVV10": 2.12, "rev-vdW-DF2": 2.07, "PBE0-D3(BJ)": 1.94, "r²SCAN": 2.23}, "r²SCAN+rVV10": {"it_is": "the highest of a few structures that were relaxed across the path, as no saddle converged near the proposed one", "zero-point_energy_above_the_free_gas's_eV": 0.19, "gas's_wavenumbers_per_cm": [550, 680, 840, 1060, 4380], "gas's_bonds_Å": [0.736], "nearest_contacts_Å": "H···H 1.55, H···N 2.09, H···Si 2.12, H···N 2.17, H···N 2.32, H···N 2.33", "gas's_Bader_charge": -0.06, "from_its_centre_to_the_untouched_film's_nearest_atom_Å": 1.35, "film's_largest_move_Å": "H 0.52", "film's_strain_energy_eV": 0.57, "film's_bonds_changed": "none", "gas's_atoms_from_its_centre_Å": "H -0.01 -0.26 -0.26; H 0.01 0.26 0.26", "film's_atoms_within_4_Å_of_that_centre": "H 0.15 0.43 1.79; N -1.56 0.57 -1.39; Si -0.87 -0.62 1.99; N 2.01 -1.05 -0.40; N -0.28 -2.06 1.17; N 1.24 1.85 -0.91; Si 2.44 0.61 -0.08; Si -0.26 1.70 -1.92; Si 1.50 -2.03 0.95; N -2.41 0.06 1.36; N 0.23 -1.04 -2.60; Si -1.47 -1.01 -2.24; Si -2.82 0.74 -0.24; Si 1.51 -1.86 -1.84; N 2.70 0.63 1.80; H -0.08 2.14 2.98; N -2.14 -2.55 -1.78; Si 2.65 -1.03 2.58; N -0.02 1.41 -3.63; N 0.82 -3.46 -1.61; N -1.01 3.27 -1.93; N -3.07 2.45 -0.15; Si 1.54 3.58 -0.53"}}, "barrier_to_diffusion_eV": {"r²SCAN+rVV10": 2.22, "rev-vdW-DF2": 2.16, "PBE0-D3(BJ)": 2.09, "r²SCAN": 2.21}}, "cell 3": {"search": "The potential tried 71 windows and relaxed 33 hops among 30 sites, in 24,234 force calls. The path repeats after 16.2 Å. DFT was run at 3 of its 7 tops, and at 2 of rival paths.", "highest_top": {"energy_above_the_free_gas_eV": {"r²SCAN+rVV10": 1.41, "rev-vdW-DF2": 1.41, "PBE0-D3(BJ)": 1.27, "r²SCAN": 1.52}, "r²SCAN+rVV10": {"it_is": "a converged saddle", "zero-point_energy_above_the_free_gas's_eV": 0.15, "gas's_wavenumbers_per_cm": [330, 630, 680, 1070, 4050], "gas's_bonds_Å": [0.755], "nearest_contacts_Å": "H···N 1.81, H···Si 2.03, H···Si 2.13, H···N 2.23, H···Si 2.45, H···Si 2.52", "gas's_Bader_charge": -0.07, "from_its_centre_to_the_untouched_film's_nearest_atom_Å": 1.81, "film's_largest_move_Å": "N 0.32", "film's_strain_energy_eV": 0.32, "film's_bonds_changed": "none", "gas's_atoms_from_its_centre_Å": "H -0.13 -0.12 -0.33; H 0.13 0.12 0.33", "film's_atoms_within_4_Å_of_that_centre": "N -1.54 -0.81 -1.23; Si 2.08 0.31 0.86; Si 0.50 2.00 1.27; N 1.39 -0.96 1.83; Si -2.60 -0.37 0.09; Si -1.17 2.38 -0.37; Si -0.76 -2.37 -1.06; N 2.64 -0.45 -0.62; N -2.41 1.34 0.28; H -2.36 -1.07 1.36; N -0.66 -2.83 0.59; Si 0.92 -2.51 1.32; N 0.70 -2.14 -1.99; N -1.10 1.94 -2.04; Si -1.59 0.32 -2.56; N 0.04 1.18 2.80; Si 2.28 -2.03 -1.30; Si 0.87 -0.28 3.33; N 2.05 -3.10 0.07; N -0.43 -0.22 -3.72; H 2.66 1.52 -2.36; Si 3.56 0.79 -1.43; N 3.29 1.20 1.80"}}, "barrier_to_diffusion_eV": {"r²SCAN+rVV10": 1.53, "rev-vdW-DF2": 1.53, "PBE0-D3(BJ)": 1.43, "r²SCAN": 1.53}, "the_step_across_that_top_in_r²SCAN+rVV10": {"gas's_move_Å": 6.3, "film's_largest_move_Å": 0.2, "smallest_ring_found_that_the_gas_passes_through": "Si₆N₄", "top_above_the_minima_on_its_two_sides,_at_the_relaxations'_settings_eV": [0.84, 0.64]}}, "cell 4": {"search": "The potential tried 73 windows and relaxed 41 hops among 32 sites, in 28,079 force calls. The path repeats after 11.4 Å. DFT was run at 1 of its 5 tops, and at 4 of rival paths.", "highest_top": {"energy_above_the_free_gas_eV": {"r²SCAN+rVV10": 1.59, "rev-vdW-DF2": 1.56, "PBE0-D3(BJ)": 1.43, "r²SCAN": 1.69}, "r²SCAN+rVV10": {"it_is": "a converged saddle", "zero-point_energy_above_the_free_gas's_eV": 0.15, "gas's_wavenumbers_per_cm": [280, 570, 740, 1140, 4140], "gas's_bonds_Å": [0.751], "nearest_contacts_Å": "H···Si 1.97, H···N 2.12, H···N 2.12, H···H 2.26, H···N 2.32, H···Si 2.36", "gas's_Bader_charge": -0.05, "from_its_centre_to_the_untouched_film's_nearest_atom_Å": 1.87, "film's_largest_move_Å": "N 0.33", "film's_strain_energy_eV": 0.31, "film's_bonds_changed": "none", "gas's_atoms_from_its_centre_Å": "H -0.32 -0.14 -0.13; H 0.32 0.14 0.13", "film's_atoms_within_4_Å_of_that_centre": "Si 0.47 -1.56 -1.25; N 0.01 2.11 -0.60; N -0.72 -0.93 2.02; N 1.40 0.89 1.80; N 1.08 -0.09 -2.23; H -2.29 0.94 -0.34; Si -0.36 -2.30 1.05; Si 0.68 2.31 0.98; Si 1.15 1.62 -1.81; Si -1.71 2.23 -0.79; Si 0.37 0.09 2.95; N 1.99 -2.20 -0.75; Si -2.32 -0.40 2.40; H -2.66 0.95 1.94; N -0.47 2.91 2.12; N -0.20 -2.68 -2.53; N 1.04 -3.22 1.74; Si 3.00 2.30 -0.44; N -1.75 -3.37 0.92; Si 3.06 1.27 2.15; N 2.06 3.31 0.76"}}, "barrier_to_diffusion_eV": {"r²SCAN+rVV10": 1.57, "rev-vdW-DF2": 1.53, "PBE0-D3(BJ)": 1.48, "r²SCAN": 1.56}, "the_step_across_that_top_in_r²SCAN+rVV10": {"gas's_move_Å": 6.1, "film's_largest_move_Å": 0.2, "smallest_ring_found_that_the_gas_passes_through": "Si₆N₆", "larger_ring_found_around_the_gas_at_the_top": "Si₇N₆", "top_above_the_minima_on_its_two_sides,_at_the_relaxations'_settings_eV": [1.23, 1.55]}}, "cell 5": {"search": "The potential tried 72 windows and relaxed 26 hops among 26 sites, in 24,042 force calls. The path repeats after 11.2 Å. DFT was run at 1 of its 6 tops, and at 0 of rival paths.", "highest_top": {"energy_above_the_free_gas_eV": {"r²SCAN+rVV10": 1.19, "rev-vdW-DF2": 1.21, "PBE0-D3(BJ)": 1.02, "r²SCAN": 1.29}, "r²SCAN+rVV10": {"it_is": "a converged saddle", "zero-point_energy_above_the_free_gas's_eV": 0.15, "gas's_wavenumbers_per_cm": [430, 480, 700, 880, 4300], "gas's_bonds_Å": [0.745], "nearest_contacts_Å": "H···H 1.91, H···N 2.16, H···N 2.20, H···H 2.25, H···Si 2.29, H···Si 2.54", "gas's_Bader_charge": -0.04, "from_its_centre_to_the_untouched_film's_nearest_atom_Å": 1.3, "film's_largest_move_Å": "H 1.26", "film's_strain_energy_eV": 0.45, "film's_bonds_changed": "none", "gas's_atoms_from_its_centre_Å": "H -0.29 -0.24 0.02; H 0.29 0.24 -0.02", "film's_atoms_within_4_Å_of_that_centre": "H 0.77 -1.53 0.95; Si -1.58 1.44 -0.86; H -0.59 -1.02 -2.08; N 0.02 2.31 -0.70; N -2.41 -0.15 -0.37; Si 1.99 -1.63 0.12; H -0.71 0.15 2.62; H -2.48 -0.52 -1.32; H -1.52 1.13 -2.30; Si 2.92 0.32 -1.12; Si 1.54 2.25 -1.67; N 1.52 -2.85 -1.10; Si -1.62 -0.95 3.02; N -1.23 -2.43 2.30; Si 0.15 3.58 0.51; Si -3.45 -1.23 0.62; Si -1.18 -2.04 -2.95; H 1.24 0.88 3.50; N -2.66 2.72 -0.49; N -3.21 -0.65 2.27"}}, "barrier_to_diffusion_eV": {"r²SCAN+rVV10": 1.33, "rev-vdW-DF2": 1.36, "PBE0-D3(BJ)": 1.19, "r²SCAN": 1.31}, "the_step_across_that_top_in_r²SCAN+rVV10": {"gas's_move_Å": 4.3, "film's_largest_move_Å": 0.7, "smallest_ring_found_that_the_gas_passes_through": "Si₉N₅", "top_above_the_minima_on_its_two_sides,_at_the_relaxations'_settings_eV": [0.78, 1.07]}}}, "notes_on_the_results": {"doubts": ["The relaxations from the two sides of cell 2's highest top ended in about the same place, so DFT hasn't shown what it joins.", "The search in cell 2 stopped at its limit, so a lower path is more likely to have been missed there."]}, "run_times": ["r²SCAN+rVV10 relaxation and vibrations of the free gas, in VASP (2 atoms): 198 s on 16 vCPUs (AMD EPYC).", "single points in r²SCAN+rVV10, then rev-vdW-DF2, then r²SCAN, then PBE0-D3(BJ), in VASP, 16 runs (2 to 126 atoms): 162 to 1,786 s each on 16 vCPUs (AMD EPYC, Intel Xeon).", "r²SCAN+rVV10 relaxation of the film alone, in VASP, 6 runs (124 atoms): 188 to 418 s each on 16 vCPUs (AMD EPYC, Intel Xeon).", "the search for sites and paths with the learned potential PET-MAD-S 1.6, 5 runs (126 atoms): 5,707 to 10,602 s each on 16 vCPUs (AMD EPYC, Intel Xeon).", "r²SCAN+rVV10 relaxation of the gas at a site, in VASP, 17 runs (126 atoms): 144 to 422 s each on 16 vCPUs (AMD EPYC, Intel Xeon).", "r²SCAN+rVV10 search for the saddle at a top, in VASP, 24 runs (126 atoms): 320 to 2,448 s each on 16 vCPUs (AMD EPYC, Intel Xeon).", "r²SCAN+rVV10 relaxations from both sides of the highest top, in VASP, 5 runs (126 atoms): 1,022 to 2,042 s each on 16 vCPUs (AMD EPYC, Intel Xeon).", "single points in r²SCAN+rVV10, in VASP, 10 runs (124 atoms): 213 to 405 s each on 16 vCPUs (AMD EPYC, Intel Xeon).", "r²SCAN+rVV10 vibrations of the gas in the held film, in VASP, 10 runs (126 atoms): 448 to 851 s each on 16 vCPUs (AMD EPYC, Intel Xeon)."]}